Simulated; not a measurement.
{"material": "amorphous SiO₂/largely crystalline HfO₂ with an oxide layer of 50% Pr and 50% Zr", "family": "dipole layers between amorphous silica and largely crystalline hafnia", "design": {"dopant": "Zr", "codopant": "Pr", "share": 50}, "added_cations_1e14_per_cm2": {"Pr": 3.63, "Zr": 3.63}, "method": "Learned potentials made this structure. NEP89 quenched the two films, and PET-MAD relaxed them, and then, with every mass set to 25 u, melted the middle of the stack at 5000 K, held it at 3200 K for 4.5 ps, cooled it to 1400 K in 9 ps and then to 100 K, and relaxed it. r²SCAN in our DFT code at 500 eV (PAW, Γ point, dipole correction) then relaxed it for up to 12 steps, towards 0.12 eV/Å. Atoms tagged 0 stayed where the potentials put them, and those tagged 2 moved as one body. The undoped stacks' and crystalline oxides' values were calculated beforehand in our DFT code, with the same PAW files. A threshold shift is the vacuum step of a blank, which is the same stack with a layer of HfO₂, less this stack's. The learned potential is poor for open 4f shells, so it melted La in place of Pr, and only the DFT relaxation tells the two apart. There Pr is trivalent, with its 4f electrons held in the core, so their levels are left out of the gap.", "check_against_measurements": "This method missed its check: for six elements, differences between mean shifts were 0.32 V off, where 0.25 was allowed and predicting no change gives 0.44. That supports a large change's direction, and not its size. The other quantities are unchecked. No measured shift was compared for Pr. No measured shift was compared for Zr.", "limits": "There is no silicon channel, gate metal or fixed charge, and the layer was put at the interface by hand. The potentials have no explicit long-range electrostatics. PET-MAD's energies favour large dipoles more than r²SCAN's do, so it probably exaggerates differences between layers. The slab's free faces can set its gap. The melt's height is fixed by an assumed volume for each oxide, which the added thickness mostly repeats.", "note": "This is one small glass. Its step scatters from glass to glass by 0.6 to 1.2 V, depending on the layer, so only the mean of many is a prediction. A state's shares are as our DFT code divides it among the atoms, and another division would give other shares.", "caution": "Some of these results are doubtful; see the notes after them.", "zero_of_the_shifts": "The blank only adds HfO₂ to HfO₂, which should shift nothing, yet its vacuum step lies 0.26 ± 0.05 V from that of the stack with no layer, for an unknown cause. So the zero of these shifts is unsure by about that much, and those from the blank were mostly more negative than the measured ones.", "threshold_shift_of_all_cells_V": {"mean": -0.477, "standard_error": 0.066, "cells": 127, "mean_from_the_stack_with_no_layer": -0.214}, "r2SCAN": {"vacuum_step_hafnia_less_silica_eV": -0.37, "slab_gap_eV": 4.249, "highest_filled_state_shares": {"O": 0.96, "Si": 0.0, "Hf": 0.04, "Pr": 0.0, "Zr": 0.0}, "lowest_empty_state_shares": {"O": 0.51, "Si": 0.04, "Hf": 0.04, "Pr": 0.28, "Zr": 0.13}, "threshold_shift_V": -1.219, "largest_force_left_eV_per_angstrom": 0.115, "dopants": {"Pr": {"effective_coordination_number": 5.29, "oxygen_bond_angstrom": 2.399, "share_of_its_oxygens_on_Si": 0.28, "share_of_its_oxygens_on_Hf": 0.5}, "Zr": {"effective_coordination_number": 5.48, "oxygen_bond_angstrom": 2.107, "share_of_its_oxygens_on_Si": 0.17, "share_of_its_oxygens_on_Hf": 0.56}}, "Si_O_Si_bridges": 45, "oxygens_on_one_Si": 6, "O_O_bonds": 0}, "structure_from_the_learned_potentials": {"cell_angstrom": [10.5, 10.5, 29.0], "elements": "O Si O O Si O O O O O O O Si Si O O Si Si O O Si O O O O O O Si Si O Si Si O Si Si Si O Si O O O Si Si O O O O O Si Si O O Si Si O O O O O O Si O O O O Si O O O O Si O O O O Hf O O Hf O O O O O O O Hf O O O O O O Hf O O O O Hf O O O Hf Hf O O Hf Hf O O O O O O O O Hf O Hf O Hf Hf O Hf O Hf O Hf O Hf Hf O Hf O O Hf O Hf Hf O O Hf O Hf Pr O O Pr O Zr O Pr Zr Pr O O O O Zr Zr O O O O O O", "tags": "1110101000100111000001001001111110110001010111110001001000010100101100101222221122111122212121221122121111222111111212221222212121112121222112111111111111111111111111", "positions_angstrom": [[2.684, 5.08, 10.331], [1.731, 7.6, 11.573], [0.043, 1.456, 10.237], [10.174, 3.996, 5.05], [5.013, 2.481, 11.039], [6.128, 1.006, 5.528], [5.642, 1.298, 10.079], [4.032, 7.667, 8.151], [0.287, 7.834, 7.366], [8.171, 8.088, 7.716], [4.621, 2.337, 14.36], [9.475, 1.37, 5.442], [5.433, 10.312, 6.422], [3.234, 3.95, 9.299], [9.815, 8.531, 9.689], [8.883, 10.216, 11.44], [9.619, 8.668, 8.116], [2.504, 10.096, 6.684], [2.319, 4.42, 5.429], [2.261, 8.677, 5.882], [0.765, 8.012, 5.822], [6.931, 7.057, 9.773], [1.303, 0.606, 6.311], [10.314, 9.224, 5.211], [6.844, 5.704, 12.047], [5.412, 8.695, 6.105], [7.575, 3.194, 5.352], [2.081, 4.776, 11.823], [4.361, 8.836, 11.939], [6.088, 2.818, 12.156], [6.989, 7.121, 11.393], [9.01, 1.197, 10.697], [10.219, 4.036, 9.609], [4.936, 7.294, 6.847], [3.383, 2.75, 13.392], [0.734, 2.907, 10.21], [6.409, 2.52, 7.654], [6.594, 1.3, 8.716], [6.242, 6.45, 7.294], [2.099, 2.776, 9.348], [8.523, 5.543, 8.274], [9.554, 8.747, 11.255], [10.264, 0.127, 6.095], [8.078, 1.197, 9.357], [1.055, 3.512, 11.689], [3.153, 7.813, 12.316], [5.874, 8.214, 11.886], [4.412, 9.94, 13.11], [9.132, 2.937, 5.759], [0.816, 5.0, 5.682], [6.099, 10.469, 7.905], [2.027, 7.793, 9.977], [6.217, 2.586, 6.029], [9.75, 4.507, 8.148], [1.249, 6.138, 12.116], [9.269, 3.171, 7.363], [0.504, 5.069, 7.28], [4.152, 6.164, 5.971], [0.719, 6.55, 5.118], [4.074, 9.286, 10.384], [3.755, 4.588, 6.201], [3.165, 4.38, 12.971], [2.544, 9.824, 8.276], [3.454, 4.271, 7.765], [0.496, 8.59, 11.99], [7.463, 6.754, 8.287], [3.659, 2.067, 11.896], [8.568, 2.132, 11.887], [3.888, 0.28, 6.282], [4.923, 3.544, 5.703], [3.186, 8.628, 9.18], [9.679, 10.195, 7.558], [1.355, 0.675, 20.063], [2.76, 2.457, 21.93], [0.034, 2.449, 22.124], [4.164, 7.698, 22.42], [2.792, 0.7, 23.881], [8.044, 0.701, 23.881], [0.149, 4.225, 18.207], [1.253, 9.507, 18.155], [0.028, 5.945, 22.129], [8.038, 4.2, 23.895], [1.342, 2.194, 18.053], [6.612, 4.153, 20.018], [2.824, 0.408, 16.093], [6.662, 7.687, 20.023], [9.411, 4.196, 22.42], [2.788, 4.197, 23.89], [0.354, 0.694, 23.939], [9.144, 4.198, 20.28], [2.752, 5.943, 21.933], [3.911, 7.659, 20.248], [8.002, 5.943, 21.934], [7.82, 5.896, 19.776], [8.011, 2.459, 21.934], [0.035, 9.444, 22.121], [6.432, 2.692, 17.905], [6.687, 0.798, 19.85], [1.502, 2.448, 23.512], [8.041, 7.696, 23.885], [1.306, 6.13, 18.119], [5.6, 7.703, 23.95], [5.233, 7.699, 18.506], [10.406, 0.732, 18.55], [2.628, 8.423, 15.177], [9.294, 2.527, 18.266], [4.164, 4.2, 22.419], [6.753, 2.451, 23.517], [5.281, 9.448, 22.128], [5.45, 0.614, 16.501], [9.165, 0.745, 20.244], [6.358, 5.914, 18.25], [9.153, 7.671, 20.225], [3.895, 4.212, 20.22], [6.459, 9.461, 14.677], [0.35, 7.697, 23.945], [5.139, 4.271, 18.554], [5.604, 0.7, 23.942], [9.416, 7.694, 22.417], [5.597, 4.2, 23.949], [7.78, 9.415, 19.844], [4.17, 0.702, 22.416], [2.789, 7.696, 23.887], [6.748, 5.949, 23.52], [5.285, 2.452, 22.127], [7.869, 2.556, 19.762], [5.278, 5.951, 22.134], [2.543, 9.454, 19.849], [2.759, 9.447, 21.932], [2.509, 6.01, 19.828], [10.412, 7.649, 18.473], [3.873, 2.314, 18.323], [1.501, 9.444, 23.512], [3.98, 9.482, 18.439], [8.011, 9.447, 21.933], [2.523, 2.37, 19.837], [0.347, 4.195, 23.946], [9.421, 0.696, 22.414], [6.751, 9.448, 23.514], [3.903, 0.715, 20.307], [10.211, 0.415, 16.414], [1.497, 5.944, 23.516], [9.149, 9.462, 18.352], [5.17, 0.66, 18.532], [7.835, 10.204, 16.275], [9.279, 5.858, 18.287], [4.225, 3.962, 16.488], [6.678, 0.478, 12.946], [7.428, 1.593, 14.769], [6.048, 2.791, 15.766], [1.392, 4.168, 19.782], [7.872, 4.041, 13.067], [4.433, 9.528, 15.39], [2.78, 6.182, 16.163], [6.946, 4.311, 15.049], [8.46, 7.73, 11.841], [1.314, 4.151, 16.501], [3.84, 6.006, 18.277], [2.62, 2.526, 16.343], [1.192, 9.568, 16.112], [0.097, 7.913, 16.44], [6.518, 9.395, 18.176], [1.361, 7.746, 20.009], [2.122, 2.44, 14.339], [4.803, 7.86, 16.468], [4.665, 3.595, 9.932]]}, "structure_after_r2SCAN": {"cell_angstrom": [10.5, 10.5, 29.0], "elements": "O Si O O Si O O O O O O O Si Si O O Si Si O O Si O O O O O O Si Si O Si Si O Si Si Si O Si O O O Si Si O O O O O Si Si O O Si Si O O O O O O Si O O O O Si O O O O Si O O O O Hf O O Hf O O O O O O O Hf O O O O O O Hf O O O O Hf O O O Hf Hf O O Hf Hf O O O O O O O O Hf O Hf O Hf Hf O Hf O Hf O Hf O Hf Hf O Hf O O Hf O Hf Hf O O Hf O Hf Pr O O Pr O Zr O Pr Zr Pr O O O O Zr Zr O O O O O O", "tags": "1110101000100111000001001001111110110001010111110001001000010100101100101222221122111122212121221122121111222111111212221222212121112121222112111111111111111111111111", "positions_angstrom": [[2.707, 5.128, 10.297], [1.763, 7.68, 11.581], [0.1, 1.459, 10.187], [10.174, 3.996, 5.05], [5.075, 2.547, 11.024], [6.128, 1.006, 5.528], [5.68, 1.331, 10.087], [4.032, 7.667, 8.151], [0.287, 7.834, 7.366], [8.171, 8.088, 7.716], [4.613, 2.53, 14.352], [9.475, 1.37, 5.442], [5.433, 10.312, 6.422], [3.277, 3.977, 9.305], [9.844, 8.53, 9.682], [8.897, 10.235, 11.387], [9.619, 8.668, 8.116], [2.504, 10.096, 6.684], [2.319, 4.42, 5.429], [2.261, 8.677, 5.882], [0.765, 8.012, 5.822], [6.935, 7.066, 9.766], [1.303, 0.606, 6.311], [10.314, 9.224, 5.211], [6.892, 5.684, 12.024], [5.412, 8.695, 6.105], [7.575, 3.194, 5.352], [2.099, 4.844, 11.786], [4.426, 8.897, 11.915], [6.147, 2.856, 12.144], [7.013, 7.104, 11.39], [9.059, 1.203, 10.61], [10.246, 4.035, 9.596], [4.936, 7.294, 6.847], [3.408, 2.836, 13.313], [0.776, 2.923, 10.206], [6.409, 2.52, 7.654], [6.594, 1.3, 8.716], [6.242, 6.45, 7.294], [2.159, 2.791, 9.379], [8.523, 5.543, 8.274], [9.57, 8.758, 11.24], [10.264, 0.127, 6.095], [8.101, 1.172, 9.294], [1.068, 3.578, 11.673], [3.172, 7.938, 12.327], [5.899, 8.194, 11.879], [4.555, 10.054, 13.028], [9.132, 2.937, 5.759], [0.816, 5.0, 5.682], [6.099, 10.469, 7.905], [2.051, 7.828, 9.985], [6.217, 2.586, 6.029], [9.75, 4.507, 8.148], [1.291, 6.209, 12.104], [9.269, 3.171, 7.363], [0.504, 5.069, 7.28], [4.152, 6.164, 5.971], [0.719, 6.55, 5.118], [4.136, 9.303, 10.347], [3.755, 4.588, 6.201], [3.212, 4.468, 12.903], [2.544, 9.824, 8.276], [3.454, 4.271, 7.765], [0.509, 8.654, 11.987], [7.463, 6.754, 8.287], [3.706, 2.139, 11.842], [8.616, 2.167, 11.763], [3.888, 0.28, 6.282], [4.923, 3.544, 5.703], [3.21, 8.645, 9.179], [9.679, 10.195, 7.558], [1.625, 0.873, 19.846], [3.035, 2.659, 21.718], [0.309, 2.65, 21.912], [4.439, 7.9, 22.208], [3.067, 0.902, 23.668], [8.319, 0.902, 23.669], [0.403, 4.428, 17.981], [1.49, 9.7, 17.941], [0.303, 6.147, 21.917], [8.313, 4.401, 23.683], [1.583, 2.409, 17.854], [6.887, 4.353, 19.825], [3.054, 0.569, 15.942], [6.932, 7.884, 19.84], [9.686, 4.397, 22.208], [3.063, 4.399, 23.678], [0.628, 0.896, 23.727], [9.423, 4.399, 20.064], [3.026, 6.145, 21.72], [4.174, 7.881, 20.043], [8.276, 6.145, 21.722], [8.099, 6.096, 19.571], [8.286, 2.661, 21.722], [0.31, 9.645, 21.909], [6.667, 2.845, 17.75], [6.96, 0.987, 19.67], [1.777, 2.65, 23.3], [8.316, 7.898, 23.673], [1.566, 6.357, 17.878], [5.874, 7.905, 23.738], [5.499, 7.886, 18.344], [10.66, 0.937, 18.344], [2.866, 8.564, 15.086], [9.542, 2.731, 18.053], [4.439, 4.401, 22.207], [7.028, 2.653, 23.305], [5.556, 9.65, 21.916], [5.711, 0.8, 16.321], [9.442, 0.953, 20.037], [6.625, 6.113, 18.07], [9.424, 7.876, 20.001], [4.162, 4.386, 20.024], [6.68, 9.562, 14.555], [0.624, 7.898, 23.732], [5.402, 4.48, 18.384], [5.879, 0.901, 23.73], [9.691, 7.896, 22.205], [5.872, 4.401, 23.736], [8.044, 9.615, 19.647], [4.445, 0.903, 22.204], [3.064, 7.898, 23.675], [7.023, 6.15, 23.308], [5.56, 2.654, 21.915], [8.135, 2.754, 19.563], [5.552, 6.153, 21.921], [2.799, 9.651, 19.625], [3.034, 9.649, 21.719], [2.744, 6.221, 19.63], [10.654, 7.862, 18.239], [4.115, 2.482, 18.11], [1.776, 9.646, 23.3], [4.226, 9.672, 18.182], [8.286, 9.648, 21.72], [2.781, 2.574, 19.632], [0.622, 4.397, 23.734], [9.696, 0.898, 22.202], [7.026, 9.65, 23.302], [4.175, 0.9, 20.093], [10.432, 0.641, 16.198], [1.772, 6.145, 23.304], [9.387, 9.689, 18.146], [5.434, 0.852, 18.367], [8.078, 10.414, 16.104], [9.541, 6.055, 18.07], [4.458, 4.19, 16.35], [6.82, 0.534, 12.808], [7.574, 1.782, 14.552], [6.191, 2.931, 15.652], [1.665, 4.384, 19.544], [8.0, 4.033, 13.027], [4.664, 9.659, 15.319], [3.11, 6.329, 16.009], [7.176, 4.429, 15.039], [8.488, 7.732, 11.818], [1.578, 4.353, 16.281], [4.112, 6.196, 18.13], [2.847, 2.691, 16.16], [1.394, 9.765, 15.892], [0.209, 8.19, 16.221], [6.766, 9.59, 17.984], [1.621, 7.951, 19.793], [2.13, 2.496, 14.211], [5.062, 7.957, 16.303], [4.73, 3.655, 9.909]]}, "notes_on_the_results": {"known_limit": "Where our DFT code holds a lanthanide's 4f shell in the core, it uses pslibrary's PAW files with an added f projector. That projector was set by agreement with VASP, so a repeat in VASP isn't wholly independent. "}, "run_times": ["melt and quench of 2 cells with the learned potential PET-MAD, 64 runs (166 atoms): 2,256 to 5,454 s each on 4 vCPUs (AMD EPYC, Intel Xeon).", "r²SCAN relaxation in our DFT code, 128 runs (166 atoms): 138 to 1,035 s each on 16 vCPUs (AMD EPYC, Intel Xeon).", "HSE06 single point in our DFT code, 4 runs (166 atoms): 427 to 1,024 s each on 16 vCPUs (AMD EPYC, Intel Xeon)."]}